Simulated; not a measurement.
{"formula": "BaAgScSe3", "space_group": "P2_1/m", "property": "point defect", "of": {"defect": "Se vacancy", "site": ["Se", "2e", 0.7278, 0.25, 0.9533]}, "method": {"name": "DD-RSH-CAM supercell at one k-point, with the atoms held where r²SCAN+rVV10 left them after a search in PBEsol, and corrected for its size", "program": "VASP 6.6.1, with our DFT code for the band gap and the permittivities, and pydefect 0.10.1 for the correction", "known_error": "Seven anion vacancies' levels were 0.2 eV from measured ones on average."}, "notes": ["The remaining notes are on the crystal's structure and ground state.", "r²SCAN+rVV10 puts Cu's and Ag's filled d levels too high, so such a compound's gap is typically 0.6 to 1.1 eV too narrow, and can close."], "caution": "Some of these results are doubtful; see the notes after them.", "values": {"host_band_gap_eV": 1.75, "stable_charges": [2, 0], "further_charges_may_be_stable": true, "transition_levels": [{"charges": "+2/0", "above_valence_band_eV": 0.59, "below_conduction_band_eV": 1.16}]}, "structure": {"cell": {"a": 8.223, "b": 4.133, "c": 9.457, "beta": 107.6}, "sites": [["Ag", "2e", 0.0871, 0.25, 0.0933], ["Ba", "2e", 0.2249, 0.25, 0.7607], ["Sc", "2e", 0.6813, 0.25, 0.6533], ["Se", "2e", 0.1038, 0.25, 0.3732], ["Se", "2e", 0.544, 0.25, 0.3568], ["Se", "2e", 0.7278, 0.25, 0.9533]], "relaxed_in": "r²SCAN+rVV10", "starting_structure": "a calculated one from the Alexandria database"}, "ground_state": {"method": "r²SCAN+rVV10", "program": "our DFT code", "energy_above_hull_meV_per_atom": 0, "magnetic_order": "none"}, "notes_on_the_results": {"notes": ["Charges from +2 to 0 were calculated, in a supercell of 48 atoms whose images lie 10.5 Å apart. There, at one mean-value k-point, away from Γ, VASP relaxed eight defect structures with PBEsol, and then, with r²SCAN+rVV10, the best at each charge that the defect held. A relaxation stops, often at its first step in the second functional, once it is predicted to gain under 4 meV more in the first or 8 meV in the second, and that gain is counted. One that runs out of steps may have up to 50 meV left. The size correction (after Kumagai and Oba) uses a static permittivity of 13.0 to 18.9 by axis. Of three sites it is on the one that is lowest at a charge of +2, by 0.08 and 0.36 eV in PBEsol. Its other charges were started only there, and on another site its levels may differ.", "VASP then ran DD-RSH-CAM on three of the defect's structures and on the perfect cell, with the atoms held. Those are the states that were stable in r²SCAN or might become so, and the hybrid hasn't tested any other charge. The valence-band top is the perfect cell's highest level, moved by r²SCAN's step from its k-point to the true top, and the gap of 1.8 eV is DD-RSH-CAM's by our DFT code. DD-RSH-CAM's share of exact exchange falls from 100% at short range to 14% at long range, which is the inverse of the crystal's electronic permittivity, and is half way between at 0.4 Å.", "As the Fermi level rises through the gap, the defect's charge goes from +2 to 0. (+2/0) lies 0.59 eV above the valence-band top and 1.16 eV below the conduction-band bottom. It takes more than one electron at once, but there the charge +1 lies 0.08 eV higher, so near that a negative U isn't shown. No negative state was found to be stable in the gap.", "Counting from the valence-band top, the study from r²SCAN+rVV10's energies, in HSE06's gap of 1.4 eV, has (+2/0) at 0.26 eV. That puts (+2/0) 1.15 eV below HSE06's conduction-band bottom.", "At a charge of +2, its 3 nearest Ag (at first 2.68 to 2.85 Å away) move about 0.2 Å outwards, and its nearest Sc (at first 2.75 Å away) moves about 0.35 Å outwards. At a charge of 0, its 3 nearest Ag (at first 2.68 to 2.85 Å away) move by up to 0.8 Å inwards, and its nearest Sc (at first 2.75 Å away) moves about 0.3 Å outwards.", "No run was made at a negative charge, since the search stops where PBEsol shows no level of the defect's own for more electrons, so such a state isn't ruled out.", "Another form of this crystal is 4 meV per atom lower, so this one may be unstable to a distortion that this supercell can't hold."]}, "run_times": {"this_property": ["Our DFT code, r²SCAN DFPT permittivity and Born charges with their ground state (12 atoms, 80 k-points, further k-points of its own for the field's response): 78 s on 16 vCPUs (AMD EPYC).", "Our DFT code, RPA@r²SCAN dielectric matrix at one q-point with its ground state (12 atoms, 2 k-points, 1,278 empty bands, 150 eV screening cutoff): 34 s on 16 vCPUs (AMD EPYC).", "Our DFT code, DD-RSH-CAM single point (12 atoms, 48 k-points): 2.0 min on 16 vCPUs (AMD EPYC).", "Our DFT code, DD-RSH-CAM's screened stand-in single point with band energies (12 atoms, 48 k-points, bands at 1 k-point): 3.2 min on 16 vCPUs (AMD EPYC).", "Our DFT code, r²SCAN single point, 2 runs (12 atoms): 12 s (36 k-points) and 22 s (120 k-points) on 4 vCPUs (AMD EPYC).", "Our DFT code, r²SCAN single point with band energies (12 atoms, 80 k-points, bands at 141 k-points): 20 s on 16 vCPUs (AMD EPYC).", "Our DFT code, r²SCAN single point with band energies (12 atoms, 80 k-points, bands at 21 k-points): 25 s on 4 vCPUs (AMD EPYC).", "Our DFT code, HSE06 single point with band energies (12 atoms, 48 k-points, bands at 1 k-point): 3.1 min on 16 vCPUs (AMD EPYC).", "Our DFT code, r²SCAN single point with band energies (12 atoms, 70 k-points, bands at 4 k-points): 17 s on 4 vCPUs (AMD EPYC).", "Our DFT code, r²SCAN DFPT Γ-point phonons, permittivity and Born charges with their ground state (12 atoms, 80 k-points, further k-points of its own for the field's response): 2.4 min on 16 vCPUs (AMD EPYC).", "pydefect, finite-size charge corrections, 10 runs: 2 s each on 4 vCPUs (AMD EPYC), summing to 20 s.", "Its runs, timed or not, include those on the perfect crystal, and the semilocal search for the defect's structures."]}}